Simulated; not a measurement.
{"material": "amorphous B₄₉H₃₀N₂₁ at 2.651 g/cm³", "nominal_atomic_percent": {"B": 49.0, "H": 30.0, "N": 21.0}, "how_its_cells_were_made": "Learned potentials (NEPs) cooled 6 melts of about 127 atoms (starting temperature 3700 to 4000 K) at 8.4 to 35 K/ps, at the stated density. Of several coolings of each, the amorphous one of lowest energy was annealed by the learned potential PET-MAD. The amorphous ones were 6 from NEP89. VASP, in r²SCAN+rVV10 without spin, then relaxed each glass's atoms at 0 K. Springs hindered gas molecules from forming while it was hot. The density is an input. So fast a quench leaves far more dangling bonds than a real film has, and the composition may really crystallise or unmix.", "cell": "Number 3 of 6. One cell's values scatter about the glass's.", "atoms_in_the_cell": {"B": 61, "H": 38, "N": 27}, "structure": {"method": "A learned potential's quench, last relaxed in r²SCAN+rVV10 by our DFT code.", "cubic_cell_side_angstrom": 8.767, "positions_angstrom": {"B": [[1.57, 4.0, 2.73], [2.61, 3.99, 5.54], [4.5, 1.0, 0.68], [3.56, 6.87, 5.74], [4.13, 7.69, 8.56], [2.56, 2.34, 5.06], [1.71, 4.69, 4.32], [3.87, 7.8, 2.21], [4.14, 1.39, 3.2], [0.82, 2.4, 2.52], [8.29, 7.79, 2.5], [1.96, 7.1, 0.72], [6.99, 1.89, 8.74], [2.86, 8.15, 4.84], [5.93, 6.03, 0.28], [6.25, 8.02, 3.85], [8.49, 6.54, 8.2], [3.3, 5.24, 4.7], [8.77, 6.3, 2.06], [1.0, 1.98, 4.4], [6.43, 1.91, 2.74], [0.41, 7.01, 3.67], [8.28, 2.99, 4.45], [2.28, 2.53, 3.4], [5.28, 2.2, 6.7], [3.19, 3.0, 8.47], [7.75, 4.66, 4.41], [2.21, 0.53, 8.37], [7.99, 0.19, 5.4], [7.96, 2.46, 2.91], [4.69, 5.44, 3.65], [3.49, 0.92, 5.18], [0.77, 6.15, 6.8], [4.68, 4.59, 7.3], [3.46, 5.24, 6.38], [5.65, 8.64, 5.99], [8.68, 3.75, 1.99], [1.24, 8.16, 4.55], [2.12, 7.38, 3.33], [6.98, 3.51, 1.89], [1.3, 4.72, 0.59], [0.27, 7.11, 5.4], [7.26, 3.43, 5.69], [7.58, 5.02, 2.64], [8.69, 0.28, 7.65], [6.1, 0.52, 1.96], [1.62, 0.02, 1.18], [1.07, 3.3, 5.39], [1.72, 7.67, 6.24], [6.38, 5.59, 3.96], [7.65, 4.11, 8.49], [0.64, 2.44, 8.72], [7.01, 5.31, 7.01], [6.5, 8.32, 8.37], [3.51, 5.4, 0.38], [2.01, 4.8, 7.17], [0.46, 4.36, 6.48], [2.52, 6.43, 7.12], [3.45, 6.69, 3.95], [0.28, 5.47, 5.09], [0.38, 5.14, 3.41]], "H": [[5.92, 6.01, 1.47], [4.2, 0.63, 4.16], [3.64, 3.03, 6.49], [6.28, 1.93, 7.35], [1.86, 2.26, 7.17], [1.51, 0.87, 6.44], [4.94, 3.36, 3.38], [6.3, 7.28, 1.96], [8.01, 0.77, 6.47], [3.66, 2.74, 1.74], [5.26, 6.92, 6.99], [5.29, 4.23, 0.41], [7.04, 6.17, 6.23], [8.68, 0.52, 3.65], [6.12, 4.15, 2.38], [2.25, 0.98, 1.39], [4.52, 4.94, 2.59], [3.42, 5.47, 1.55], [6.38, 5.81, 2.76], [6.3, 8.74, 7.07], [7.61, 6.0, 1.75], [4.5, 6.93, 1.77], [4.23, 4.44, 4.29], [5.27, 3.81, 5.31], [4.98, 2.93, 0.8], [8.41, 8.64, 0.79], [1.2, 2.09, 1.42], [5.77, 4.88, 6.71], [2.86, 1.62, 2.74], [8.68, 1.0, 1.98], [7.77, 2.28, 5.4], [8.05, 7.65, 5.89], [5.11, 7.8, 3.88], [6.77, 6.71, 4.36], [4.16, 0.62, 7.08], [2.19, 4.57, 1.89], [5.52, 6.63, 5.41], [5.79, 2.42, 4.71]], "N": [[0.39, 0.63, 4.54], [3.04, 6.72, 8.53], [7.94, 7.94, 8.19], [3.69, 0.26, 8.47], [7.78, 4.03, 6.94], [8.37, 1.58, 8.29], [5.16, 2.4, 3.2], [0.82, 6.14, 0.77], [5.49, 7.33, 8.56], [7.27, 5.59, 8.45], [2.42, 7.75, 1.93], [6.77, 8.04, 2.47], [4.05, 2.49, 0.83], [4.25, 3.1, 7.33], [6.65, 0.12, 4.91], [2.01, 2.09, 8.18], [4.87, 5.03, 8.71], [5.84, 3.01, 5.55], [1.37, 0.11, 7.12], [0.22, 3.78, 0.44], [5.01, 7.25, 6.05], [2.52, 4.39, 8.6], [4.64, 0.94, 6.19], [6.71, 3.22, 0.44], [0.19, 0.05, 1.64], [6.11, 0.79, 0.4], [4.5, 0.38, 2.14]]}}, "density": {"method": "It's an input.", "g_per_cm3": 2.65}, "pressure": {"method": "The static pressure at that density, in r²SCAN+rVV10 by our DFT code.", "known_error": "It was within 1.5 GPa of VASP's in 19 films. It depends on the quench, and isn't a prediction of a deposited film's stress.", "caution": "Some of these results are doubtful; see the notes after them.", "gpa": 29.4, "notes_on_the_results": {"caution": ["At this density the quenched network is strongly compressed, so the values below aren't those of a film that is free of stress."]}}, "thermal_conductivity": {"method": "Calculated by the harmonic theory of Allen and Feldman, in r²SCAN+rVV10 without spin, by our plane-wave PAW DFT code. That relaxed the cell's atoms again at its volume, to 0.003 eV/Å, and found its force constants by perturbation theory, at 500 eV and the k-point (¼, ¼, ¼). They were interpolated to 4×4×4 wavevectors, with the long-ranged forces of the Born charges. A mode's diffusivity sums its couplings to the others by the heat flux, and we gave that sum's delta function a Gaussian's standard deviation of 2.4 meV, which is four spacings of the lower half of the modes. The modes have Bose–Einstein statistics, and the structure is frozen at every temperature. Anharmonicity, the long free paths of sound waves, any electrons' heat and a film's interfaces are left out.", "known_error": "It failed its check, and can read far too low. For 17 films of silicon nitride, silicon and carbon at room temperature, it gave a median 0.7 of the measured value, and 0.4 to 1.0 for eight in ten. It told them apart no better than one constant does. Hydrogenated silicon came out at a third of the measured value, and a bulk diamond-like carbon at under a tenth. Three carbon films read 0.8 to 1.5 at room temperature, and 0.4 to 0.9 at 100 K.", "cautions": ["Some of these results are doubtful; see the notes after them."], "at_300_k_w_per_m_k": 1.81, "along_x_y_and_z_at_300_k_w_per_m_k": [1.99, 2.0, 1.45], "by_temperature_w_per_m_k": {"100 K": 0.475, "150 K": 0.868, "200 K": 1.24, "250 K": 1.55, "300 K": 1.81, "400 K": 2.19, "500 K": 2.44, "600 K": 2.61}, "notes_on_the_results": {"cautions": ["In this cell, halving or doubling the Gaussian changes the value at 300 K by 11%.", "In this cell, halving or doubling the Gaussian changes the value at 100 K by 32%."]}}, "dielectric_response": {"method": "Perturbation theory in r²SCAN+rVV10 by our DFT code, on a shifted 2×2×2 mesh, with the ions' part from the harmonic modes at Γ. One soft mode can dominate that part in a cell.", "known_error": "These weren't checked against measurements, and defect levels in a quenched cell's gap can inflate them. In 16 cells the electronic constant was a median 7% above that of a method in VASP, and the static one 11%.", "electronic_dielectric_constant": 7.69, "static_dielectric_constant": 13.4, "mean_born_charges_e": {"B": 0.92, "H": 0.04, "N": -2.13}}, "run_times": ["r²SCAN+rVV10 relaxation, perturbation theory with a field and Allen–Feldman sums in our DFT code (126 atoms): 467 s on 16 vCPUs (Intel Xeon)."]}